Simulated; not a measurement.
{"formula": "NdFeO3", "space_group": "Pnma", "property": "dielectric response", "method": {"name": "r²SCAN+U (U = 2.5 eV on Fe) finite displacements for the vibrations and the Born charges, by forces and Berry phases, and HSE06 perturbation theory for the electronic permittivity, at 0 K, in its magnetic order", "program": "our DFT code", "known_error": "In our tests of this method on magnetic insulators in which HSE06 gave a value, most of them with a U, the electronic permittivity was typically 5% from the measured one (12 crystals, whose mean errors reached 10%), and the static one typically 7% (15, many measured at room temperature, whose mean errors reached 21%), but no tested crystal had 4f in the core."}, "notes": ["Perturbation theory here doesn't take r²SCAN with spin, so the electronic permittivity is HSE06's, on the same structure.", "The indices and the reflectance, at normal incidence, hold well below the gap and above the vibrations, and the polarisability is by Clausius and Mossotti's relation. A single permittivity is a mean over directions, and the single index and the reflectance follow from the mean electronic permittivity. The principal indices are listed lowest first, and the birefringence is their spread.", "Tensors have x along a and y in the plane of a and b, and a Born tensor is that of the atom at its site's listed position, with a row for each direction of the field. An element's sites are numbered in the structure's order.", "The listed frequencies are harmonic, at Γ and transverse, with each degenerate set given once. Stability away from Γ wasn't calculated.", "The remaining notes are on the crystal's structure and ground state.", "Nd is calculated as trivalent, with its 4f electrons held in the core, so their moment and levels are left out. Its PAW file is pslibrary's, regenerated with an added f projector that was set by agreement with VASP.", "In our tests on oxides, the gap in r²SCAN with a U missed measured ones by 0.5 eV on average, and was about as often too wide as too narrow.", "r²SCAN+U can choose the wrong magnetic order, or give one to a crystal that really has none."], "values": {"static_permittivity": 24.5, "electronic_permittivity": 5.13, "ionic_permittivity": 19.4, "refractive_index": 2.27, "principal_refractive_indices": [2.248, 2.274, 2.275], "birefringence": 0.027, "reflectance_below_the_gap": 0.15, "electronic_polarisability_Å3_per_formula_unit": 8.26, "static_permittivity_tensor": [[24.0, 0, 0], [0, 23.7, 0], [0, 0, 25.9]], "electronic_permittivity_tensor": [[5.17, 0, 0], [0, 5.05, 0], [0, 0, 5.18]], "born_charges_e": [{"site": "Nd", "mean": 4.04, "tensor": [[4.06, 0, 0.15], [0, 3.84, 0], [0.29, 0, 4.22]]}, {"site": "Fe", "mean": 3.99, "tensor": [[4.02, -0.12, 0.03], [-0.07, 4.0, -0.02], [0.17, 0.19, 3.96]]}, {"site": "O1", "mean": -2.69, "tensor": [[-2.17, 0, -0.3], [0, -3.31, 0], [-0.26, 0, -2.57]]}, {"site": "O2", "mean": -2.67, "tensor": [[-2.95, 0.12, 0.5], [0.15, -2.26, -0.05], [0.49, -0.09, -2.8]]}], "infrared_active_frequencies_cm-1": [111, 115, 169, 176, 177, 189, 242, 258, 275, 278, 284, 302, 306, 318, 324, 333, 344, 372, 410, 453, 499, 512, 522, 531, 544], "permittivity_that_each_adds": [0.09, 0.07, 0.16, 2.05, 2.04, 0.89, 1.44, 2.64, 2.19, 0.75, 1.67, 1.81, 0.03, 0.0, 0.03, 1.53, 0.36, 0.93, 0.15, 0.01, 0.01, 0.18, 0.04, 0.23, 0.11], "other_optical_frequencies_cm-1": [90, 105, 111, 141, 142, 157, 164, 170, 203, 214, 232, 252, 257, 308, 310, 322, 340, 351, 352, 358, 420, 424, 425, 447, 450, 462, 495, 510, 518, 600, 629, 659], "highest_polar_longitudinal_frequency_cm-1": 648}, "measured": ["Measured: electronic permittivity 5.34 (orthorhombic perovskite, single crystal, along c, 300 K, IR reflectivity above phonon frequencies).", "Measured: electronic permittivity 5.36 (orthorhombic perovskite, single crystal, along a, 300 K, IR reflectivity above phonon frequencies).", "Measured: highest zone-centre phonon 647.5 cm⁻¹ (single crystal, 300 K, polarized Raman).", "Measured: size of the birefringence 0.08 (single crystal, at 0-2.0 THz, between a and c axes, negligible temperature dependence, THz time-domain spectroscopy)."], "structure": {"cell": {"a": 5.62, "b": 7.786, "c": 5.458}, "sites": [["Nd", "4c", 0.0526, 0.25, 0.4872], ["Fe", "4a", 0, 0, 0], ["O", "4c", 0.4758, 0.25, 0.5879], ["O", "8d", 0.2065, 0.5468, 0.7064]], "relaxed_in": "r²SCAN+U (U = 2.5 eV on Fe)", "starting_structure": "a measured one from the Crystallography Open Database"}, "ground_state": {"method": "r²SCAN+U", "program": "our DFT code", "energy_above_hull_meV_per_atom": 0, "magnetic_order_without_4f_moments": "antiferromagnetic"}, "notes_on_the_results": {"notes": ["Of the 19.4 that the ions add to the mean permittivity, 2.64 comes from the vibration at 258 cm⁻¹ (kinetic energy 59% Fe and 37% O), 2.19 from that at 275 cm⁻¹ (61% Fe and 39% O) and 2.05 from that at 176 cm⁻¹ (46% O, 32% Fe and 23% Nd). The lowest vibration that adds 0.1 or more is at 169 cm⁻¹ (76% Fe and 15% Nd), and adds 0.16. The polar vibrations' mean frequency, weighted by what each adds and taken over inverse squares, is 239 cm⁻¹.", "The lowest optical vibration's kinetic energy is 87% Nd, and the highest one's 100% O.", "The structure's symmetry forbids piezoelectricity.", "For comparison, the crystal was relaxed again and calculated wholly in PBEsol, with a U of 3.5 eV on Fe. Its volume there is 1.2% smaller. Its gap on the k-mesh is then 2.07 eV. That gives a mean electronic permittivity of 6.59 and a static one of 27.4, with the lowest vibration at 88 cm⁻¹. That relaxation, and any run in PBEsol with phonons or Berry phases, count in this record's times, but not in its values."]}, "run_times": {"this_property": ["Our DFT code, r²SCAN+U finite-difference Γ-point phonons with their ground state (20 atoms, 72 k-points, spin-polarised): 91 s on one H100 GPU.", "Our DFT code, r²SCAN+U single point with Berry-phase polarisation, 7 runs (20 atoms, 120 k-points, spin-polarised): 37 s to 2.0 min each on 16 vCPUs, summing to 9.8 min.", "Our DFT code, r²SCAN+U single point with Berry-phase polarisation, 11 runs (20 atoms, 120 k-points, spin-polarised): 14 s each on one H100 GPU, summing to 2.6 min.", "Our DFT code, HSE06 single point (20 atoms, 24 k-points, spin-polarised): 91 s on 16 vCPUs (AMD EPYC).", "Our DFT code, HSE06 DFPT permittivity and Born charges with their ground state (20 atoms, 24 k-points, spin-polarised): 18 min on 32 vCPUs (Intel Xeon).", "Our DFT code, PBEsol+U single point, 2 runs (20 atoms, spin-polarised): 25 s (36 k-points) and 66 s (180 k-points) on 4 vCPUs (Intel Xeon).", "Our DFT code, PBEsol+U relaxation (20 atoms, 36 k-points, spin-polarised, 7 steps): 56 s on 4 vCPUs (AMD EPYC 9R45).", "Our DFT code, PBEsol+U single point with band energies, 2 runs (20 atoms, 180 k-points, spin-polarised): 1.7 min (bands at 20 k-points) and 3.1 min (bands at 102 k-points) on 4 vCPUs (Intel Xeon).", "Our DFT code, PBEsol+U DFPT Γ-point phonons, permittivity and Born charges with their ground state (20 atoms, 72 k-points, 288-point k-mesh for the field's response in a reduced basis, spin-polarised): 24 min on 16 vCPUs (Intel Xeon).", "Together these used 20 vCPU-hours and 4.1 min of an H100."]}}